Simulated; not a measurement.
{"step": "EtCpH* → (EtCp)* + H*", "abbreviations": {"EtCpH": "1-ethylcyclopentadiene, C7H10", "EtCp": "ethylcyclopentadienyl, C7H9"}, "face": "Ir(111)", "about": "Part of a network of reactions for the thermal atomic layer deposition of Ir on itself. The slab was cut from the crystal at rev-vdW-DF2's lattice (a = 3.859 Å), and is 11.1 Å thick, with its lowest 67% of atoms held. In rev-vdW-DF2's tests of this slab with Cl, CO and an adatom, a finer k-mesh than the energies' moved an energy of adsorption by up to 0.02 eV (1.0%), a wider cell (where the site was the same) by 0.05 eV (2.3%), and more held layers by 0.06 eV (2.9%), where the percentages are of those energies' mean size.", "method": "Plane-wave PAW DFT in our DFT code. rev-vdW-DF2 made the structures and vibrations, from starts that learned potentials proposed, and r²SCAN+rVV10, optB88-vdW and RPBE are single points on those structures. optB88-vdW is close kin to rev-vdW-DF2, so their agreement shows little, and RPBE has no dispersion, so it binds large fragments too weakly. A star marks what is adsorbed. Each fragment is alone in its cell on a clean face, where a film that grows is crowded and rough. Energies are electronic, with no zero-point energy unless they say so. The slab is Ir96, with its lowest 64 atoms held, in a cell of 1.03 nm² by 30 Å, with a dipole correction. Its k-mesh is 2×2 shifted for structures and 3×3 shifted for energies, which are extrapolated from a Gaussian smearing of 0.2 eV. Each energy had a search for lower electronic states. rev-vdW-DF2's also tested for a magnet, and the other methods have spin only where it found one. Wavenumbers are with the slab held still, so by the reduced mass the stretch of a bond to one of its atoms is too low, by up to about half where that atom is much the lighter. Reactants and products are each at their lowest found, and apart, from runs that aren't among those timed here. Free molecules and solids were relaxed in rev-vdW-DF2 too, in cells and meshes of their own, and each method has one cutoff for them and the slab. Atoms count as bonded within 1.22 times the sum of their covalent radii plus 0.1 Å, and hollows of different stacking aren't told apart.", "search": "The learned potential PET-MAD began 18 scans and 40 guesses with the bonds half made, and refined the lowest, which it also tried at 24 other places. DFT tried 3 of the lowest paths, and a lower one may exist. Moves between sites and conformers are taken to be faster than the step. One calculator jumped between all these structures, which is the likely cause of any warning on its trajectory's energy.", "known_errors": ["Against 15 barriers of small molecules on Ru, Rh, Ir and NiAl, derived from measurements (three are those of functionals that match molecular beams, one of them RPBE), the mean absolute error was 0.41 eV (46% of the mean size) in rev-vdW-DF2, 0.50 (55%) in r²SCAN+rVV10, 0.35 (39%) in optB88-vdW and 0.16 (18%) in RPBE. On average rev-vdW-DF2 put the 7 from the gas 0.56 eV (77%) too low, the 5 splittings on the surface 0.29 eV (31%) too low and the 3 recombinations 0.28 eV (22%) too high. In rev-vdW-DF2, 29 differences between them of over 0.2 eV (0.87 on average) were 58% off, and 86% had the right sign. So rev-vdW-DF2 missed our pass mark (0.2 eV and 25%, with differences under 50% off and 85% right in sign). RPBE met it. Trends between faces are barely tested. No measured case had a halogen, a precursor or a large ligand, or was on Mo or a silicide.", "A random 162 steps were searched again on PET-MAD alone, about three times as hard and from another seed. In rev-vdW-DF2 its top was over 0.1 eV lower (about 14% of a typical barrier) in 24, and that much higher in 11. Only 10 of the lower ones were converged saddles that lead to the products, and those were at most 0.5 eV lower.", "As a test of the program alone, VASP made r²SCAN+rVV10 single points on the same structures for 1099 steps of smaller fragments without spin. Its barriers differed from our DFT code's by a mean 0.004 eV (0.6% of their mean size), and by at most 0.03."], "outcome": "The top is a saddle that was converged on DFT's forces, with a negative curvature along its mode. DFT relaxations from its two sides gave the structures before and after it. Those could stop at 0.05 eV/Å, so either may be a shelf and no true minimum.", "top_above_the_reactants_eV": {"rev-vdW-DF2": 0.65, "r²SCAN+rVV10": 0.6, "optB88-vdW": 0.76, "RPBE": 0.71, "range": "0.16 eV, 24% of their mean size (0.16 eV without RPBE)"}, "top_above_the_free_molecule_eV": {"rev-vdW-DF2": -1.91, "r²SCAN+rVV10": -2.4, "optB88-vdW": -1.7, "RPBE": 0.05, "range": "2.45 eV, 162% of their mean size (0.70 eV without RPBE)", "signs": "differ, but only by RPBE's"}, "reaction_energy_eV": {"rev-vdW-DF2": -0.39, "r²SCAN+rVV10": -0.49, "optB88-vdW": -0.33, "RPBE": -0.32, "range": "0.17 eV, 44% of their mean size (0.16 eV without RPBE)", "signs": "agree"}, "rates": {"about": "By transition-state theory, at kT/h over the highest in free energy of the top and the two sides, with no tunnelling, diffusion or count of equivalent paths. Where two fragments meet, a constant is per site, and is to be multiplied by both coverages. The adsorbate's atoms vibrate harmonically on a rigid slab, with imaginary modes and those under 50 cm⁻¹ raised to that, which understates the entropy of what is loosely bound.", "°C": [200, 300, 400], "forward": {"rev-vdW-DF2_zero_point_change_to_the_top_eV": -0.13, "rev-vdW-DF2_prefactor_over_the_top_at_300_°C_per_s": "1.1e+13", "log10_rate_constant_per_s": {"rev-vdW-DF2": [7.4, 8.4, 9.2], "r²SCAN+rVV10": [8.0, 8.9, 9.6], "optB88-vdW": [6.2, 7.5, 8.4], "RPBE": [6.8, 8.0, 8.8], "range": [1.8, 1.4, 1.2], "range_without_RPBE": [1.8, 1.4, 1.2]}}, "backward": {"rev-vdW-DF2_zero_point_change_to_the_top_eV": -0.01, "rev-vdW-DF2_prefactor_over_the_top_at_300_°C_per_s": "6.2e+12", "log10_rate_constant_per_s": {"rev-vdW-DF2": [1.7, 3.7, 5.1], "r²SCAN+rVV10": [1.3, 3.3, 4.7], "optB88-vdW": [1.2, 3.3, 4.7], "RPBE": [1.9, 3.9, 5.2], "range": [0.7, 0.6, 0.5], "range_without_RPBE": [0.5, 0.4, 0.4]}}, "from_the_gas": {"about": "Of an ideal gas that is trapped at every collision, and then either leaves or takes this step, on 15 sites a nm².", "collisions_per_site_and_s_at_10_Pa": [8300.0, 7600.0, 7000.0], "log10_chance_per_collision": {"rev-vdW-DF2": [0.0, 0.0, 0.0], "r²SCAN+rVV10": [0.0, 0.0, 0.0], "optB88-vdW": [0.0, 0.0, 0.0], "RPBE": [-6.1, -6.0, -6.0], "range": [6.1, 6.0, 6.0], "range_without_RPBE": [0.0, 0.0, 0.0]}}}, "in_rev-vdW-DF2": {"apart": {"EtCpH*": "C to 1 Ir (×4)", "(EtCp)*": "C to 1 Ir (×5)", "H*": "H to 1 Ir"}, "along_the_path": {"before": {"eV_against_the_top_on_the_structures_mesh": -0.3, "parting_C15–H17_Å": 1.12, "bonded": "C to 1 Ir (×4)"}, "top": {"eV_against_the_top_on_the_structures_mesh": 0.0, "parting_C15–H17_Å": 1.47, "bonded": "C to 1 Ir (×5); H to 1 Ir"}, "after": {"eV_against_the_top_on_the_structures_mesh": -0.72, "parting_C15–H17_Å": 2.63, "bonded": "C to 1 Ir (×5); H to 3 Ir"}}, "at_the_top": {"bonds_to_the_slab_Å": {"C8–Ir(s)": [2.17], "C9–Ir(s)": [2.2], "C11–Ir(s)": [2.18], "C13–Ir(s)": [2.15], "C15–Ir(s)": [2.31], "H17–Ir(s)": [1.64]}, "own_bonds_Å": {"C1–C5": 1.52, "C5–C8": 1.52, "C8–C9": 1.45, "C9–C11": 1.48, "C11–C13": 1.44, "C8–C15": 1.52, "C13–C15": 1.5}, "bader_charge_e": -0.02, "bader_charges_e": {"C1": 0.01, "C5": 0.06, "C8": -0.06, "C9": -0.1, "C11": -0.09, "C13": -0.08, "C15": -0.07}, "work_function_eV": {"clean": 5.75, "with_it": 4.29}, "d_band_centre_of_the_bonded_atoms_when_clean_eV": -2.13, "largest_move_of_a_slab_atom_Å": 0.23, "wavenumbers_cm-1": "739i 84 117 125 144 162 233 261 343 363 410 424 440 572 620 676 737 749 812 830 860 916 934 955 964 1031 1039 1047 1108 1118 1170 1214 1249 1272 1297 1324 1350 1359 1399 1413 1432 2038 2809 2880 2904 2946 2967 3008 3065 3075 3089", "structure_Å": "C1 0.00 0.00 3.26; H2 0.50 0.69 3.96; H3 0.49 0.14 2.28; H4 0.21 -1.03 3.58; C5 -1.49 0.29 3.19; H6 -1.92 0.18 4.21; H7 -1.66 1.35 2.90; C8 -2.31 -0.60 2.28; C9 -3.74 -0.37 2.17; H10 -4.22 0.52 2.59; C11 -4.45 -1.68 2.16; H12 -5.46 -1.79 2.56; C13 -3.45 -2.73 2.18; H14 -3.64 -3.72 2.60; C15 -2.09 -2.10 2.30; H16 -1.56 -2.44 3.20; H17 -0.89 -2.68 1.69; Ir(s) -2.76 -0.07 0.22; Ir(s) -4.17 -2.51 0.16; Ir(s) -1.38 -2.48 0.13"}}, "notes": ["No barrier was sought between the gas and its adsorbed state."], "run_times": ["a search for a fragment's poses with the learned potential PET-MAD (113 atoms): 408 s on 16 vCPUs (AMD EPYC).", "a search for a step's saddles with the learned potential PET-MAD (113 atoms): 518 s on 16 vCPUs (AMD EPYC).", "rev-vdW-DF2 search for a saddle and its ends in our DFT code, with the learned potential PET-MAD choosing the steps (113 atoms): 897 s on 16 vCPUs (AMD EPYC).", "rev-vdW-DF2 relaxation of a slab in our DFT code (96 atoms): 58 s on 16 vCPUs (AMD EPYC).", "rev-vdW-DF2 single point on a slab in our DFT code, with a search for lower electronic states, 3 runs (96 to 113 atoms): 37 to 488 s each on 16 vCPUs (AMD EPYC).", "r²SCAN+rVV10 single point on a slab in our DFT code, with a search for lower electronic states, 2 runs (96 to 113 atoms): 234 to 276 s each on 16 vCPUs (AMD EPYC).", "optB88-vdW single point on a slab in our DFT code, with a search for lower electronic states, 2 runs (96 to 113 atoms): 70 to 89 s each on 16 vCPUs (AMD EPYC).", "RPBE single point on a slab in our DFT code, with a search for lower electronic states, 2 runs (96 to 113 atoms): 52 to 60 s each on 16 vCPUs (AMD EPYC).", "rev-vdW-DF2 force constants of an adsorbate by finite differences in our DFT code, 3 runs (113 atoms): 646 to 855 s each on 16 vCPUs (AMD EPYC)."]}